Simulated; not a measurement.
{"series": "CF2C(O)CC(CF3)O* → CF3C(O)CC(CF)O* + F*, on the clean faces of conductors", "what_changes": "the face", "about": "These values are gathered from the members' own records, and the series may have further members that aren't given here. A pair of members is compared in the methods that have both. The methods disagree on it if two put it in opposite orders, each by more than any stated margin, and it's otherwise too close to tell if one is within that margin. Signs are counted likewise. A percentage is null where the mean size is within the margin. Agreement between methods doesn't show that they're right.", "quantities": [{"quantity": "the reaction's energy, in eV", "methods_and_checks": ["Plane-wave PAW DFT. rev-vdW-DF2 made the structures and vibrations, from starts that learned potentials proposed, and r²SCAN+rVV10, optB88-vdW and RPBE are single points on those structures. optB88-vdW is close kin to rev-vdW-DF2, so their agreement shows little, and RPBE has no dispersion, so it binds large fragments too weakly. A star marks what is adsorbed. Each fragment is alone in its cell on a clean face, where a film that grows is crowded and rough. Energies are electronic, with no zero-point energy unless they say so. Against 9 binding energies of H, O and small molecules on Ru, Rh and Ir, derived from measurements, the mean absolute error was 0.33 eV (29% of the mean size) in rev-vdW-DF2, 0.49 (43%) in r²SCAN+rVV10, 0.33 (29%) in optB88-vdW and 0.29 (25%) in RPBE. In rev-vdW-DF2, all of them were too strong. RPBE's error is mostly that of NH₃ and two alkanes, which it binds too weakly or not at all. In rev-vdW-DF2, 7 differences between them of over 0.2 eV (0.61 on average) were 25% off, and 100% had the right sign. So rev-vdW-DF2 missed our pass mark (0.2 eV and 25%, with differences under 50% off and 85% right in sign). Trends between faces are barely tested. No measured case had a halogen, a precursor or a large ligand, or was on Mo or a compound."], "members": [{"member": "Cu(111)", "rev-vdW-DF2": 0.03, "r²SCAN+rVV10": -0.21, "optB88-vdW": 0.0, "RPBE": 0.19}, {"member": "Rh(100)", "rev-vdW-DF2": -0.7, "r²SCAN+rVV10": -0.8, "optB88-vdW": -0.77, "RPBE": -0.77}, {"member": "θ-CuAl₂(001)", "note": "CF3C(O)CC(CF)O* moves an atom of the slab by 0.89 Å, so it doesn't simply lie on the face as that was cut.", "rev-vdW-DF2": -1.71, "r²SCAN+rVV10": -1.84, "optB88-vdW": -1.87, "RPBE": -1.93}, {"member": "θ-CuAl₂(101)", "rev-vdW-DF2": -1.39, "r²SCAN+rVV10": -1.42, "optB88-vdW": -1.52, "RPBE": -1.21}], "agreement": {"margin": 0.05, "all methods but RPBE": {"on_each_member's_sign": {"agree": 3, "disagree": 0, "too_close_to_tell": 1}, "on_each_pair's_order": {"agree": 6, "disagree": 0}}, "all methods": {"on_each_member's_sign": {"agree": 3, "disagree": 1}, "on_each_pair's_order": {"agree": 6, "disagree": 0}}, "r²SCAN+rVV10 against rev-vdW-DF2": {"on_each_member's_sign": {"agree": 3, "disagree": 0, "too_close_to_tell": 1}, "on_each_pair's_order": {"agree": 6, "disagree": 0}, "mean_difference": -0.125, "mean_absolute_difference_as_percent_of_the_mean_size": 13.1, "mean_absolute_difference_in_changes_between_members_as_percent_of_their_mean_size": 11.2}, "optB88-vdW against rev-vdW-DF2": {"on_each_member's_sign": {"agree": 3, "disagree": 0, "too_close_to_tell": 1}, "on_each_pair's_order": {"agree": 6, "disagree": 0}, "mean_difference": -0.0975, "mean_absolute_difference_as_percent_of_the_mean_size": 10.2, "mean_absolute_difference_in_changes_between_members_as_percent_of_their_mean_size": 7.6}, "RPBE against rev-vdW-DF2": {"on_each_member's_sign": {"agree": 3, "disagree": 0, "too_close_to_tell": 1}, "on_each_pair's_order": {"agree": 6, "disagree": 0}, "mean_difference": 0.0125, "mean_absolute_difference_as_percent_of_the_mean_size": 16.4, "mean_absolute_difference_in_changes_between_members_as_percent_of_their_mean_size": 24.2}}}, {"quantity": "the barrier, as the rise from the reactants to the highest of them, the top and the products, in eV", "methods_and_checks": ["Plane-wave PAW DFT. rev-vdW-DF2 made the structures and vibrations, from starts that learned potentials proposed, and r²SCAN+rVV10, optB88-vdW and RPBE are single points on those structures. optB88-vdW is close kin to rev-vdW-DF2, so their agreement shows little, and RPBE has no dispersion, so it binds large fragments too weakly. A star marks what is adsorbed. Each fragment is alone in its cell on a clean face, where a film that grows is crowded and rough. Energies are electronic, with no zero-point energy unless they say so. Against 15 barriers of small molecules on Ru, Rh, Ir and NiAl, derived from measurements (three are those of functionals that match molecular beams, one of them RPBE), the mean absolute error was 0.41 eV (46% of the mean size) in rev-vdW-DF2, 0.50 (55%) in r²SCAN+rVV10, 0.35 (39%) in optB88-vdW and 0.16 (18%) in RPBE. On average rev-vdW-DF2 put the 7 from the gas 0.56 eV (77%) too low, the 5 splittings on the surface 0.29 eV (31%) too low and the 3 recombinations 0.28 eV (22%) too high. In rev-vdW-DF2, 29 differences between them of over 0.2 eV (0.87 on average) were 58% off, and 86% had the right sign. So rev-vdW-DF2 missed our pass mark (0.2 eV and 25%, with differences under 50% off and 85% right in sign). RPBE met it. Trends between faces are barely tested. No measured case had a halogen, a precursor or a large ligand, or was on Mo or a silicide."], "members": [{"member": "Cu(111)", "rev-vdW-DF2": 0.8, "r²SCAN+rVV10": 0.7, "optB88-vdW": 0.75, "RPBE": 0.92}, {"member": "Rh(100)", "rev-vdW-DF2": 0.52, "r²SCAN+rVV10": 0.59, "optB88-vdW": 0.44, "RPBE": 0.41}, {"member": "θ-CuAl₂(001)", "note": "CF3C(O)CC(CF)O* moves an atom of the slab by 0.89 Å, so it doesn't simply lie on the face as that was cut. The top moves an atom of the slab by 0.82 Å, so it doesn't simply lie on the face as that was cut.", "rev-vdW-DF2": 0.33, "r²SCAN+rVV10": 0.27, "optB88-vdW": 0.32, "RPBE": 0.38}, {"member": "θ-CuAl₂(101)", "note": "The top moves an atom of the slab by 0.88 Å, so it doesn't simply lie on the face as that was cut.", "rev-vdW-DF2": 0.51, "r²SCAN+rVV10": 0.5, "optB88-vdW": 0.54, "RPBE": 0.59}], "agreement": {"margin": 0.05, "all methods but RPBE": {"on_each_member's_sign": {"agree": 4, "disagree": 0}, "on_each_pair's_order": {"agree": 5, "disagree": 1}}, "all methods": {"on_each_member's_sign": {"agree": 4, "disagree": 0}, "on_each_pair's_order": {"agree": 4, "disagree": 1, "too_close_to_tell": 1}}, "r²SCAN+rVV10 against rev-vdW-DF2": {"on_each_member's_sign": {"agree": 4, "disagree": 0}, "on_each_pair's_order": {"agree": 5, "disagree": 0, "too_close_to_tell": 1}, "mean_difference": -0.025, "mean_absolute_difference_as_percent_of_the_mean_size": 11.1, "mean_absolute_difference_in_changes_between_members_as_percent_of_their_mean_size": 39.4}, "optB88-vdW against rev-vdW-DF2": {"on_each_member's_sign": {"agree": 4, "disagree": 0}, "on_each_pair's_order": {"agree": 5, "disagree": 0, "too_close_to_tell": 1}, "mean_difference": -0.0275, "mean_absolute_difference_as_percent_of_the_mean_size": 7.9, "mean_absolute_difference_in_changes_between_members_as_percent_of_their_mean_size": 26.1}, "RPBE against rev-vdW-DF2": {"on_each_member's_sign": {"agree": 4, "disagree": 0}, "on_each_pair's_order": {"agree": 4, "disagree": 0, "too_close_to_tell": 2}, "mean_difference": 0.035, "mean_absolute_difference_as_percent_of_the_mean_size": 16.7, "mean_absolute_difference_in_changes_between_members_as_percent_of_their_mean_size": 50.7}}}]}